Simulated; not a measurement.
{"formula": "CsCoTiSe3", "space_group": "P2_1/m", "property": "band gap", "method": {"name": "HSE06, without phonons or spin–orbit coupling", "program": "dft", "known_error": "In our tests on 44 magnetic insulators of 3d metals, HSE06 missed the measured gap, mostly an edge of absorption, by 0.7 eV on average, and was usually too wide."}, "notes": ["HSE06 can open a false gap in a magnetic chalcogenide, pnictide or intermetallic compound of V, Cr, Fe, Co or Ni that is really a metal, or make a real gap far too wide: in one of our tests three times the measured one.", "Coordinates of k are in the reciprocal axes of the conventional cell.", "The remaining notes are on the crystal's structure and ground state.", "A non-collinear magnetic order, of which none was calculated, may be lower.", "r²SCAN's large moments can open a gap in a chalcogenide or pnictide of Fe, Co or Ni that is really a metal, as FeSe is, though a real gap may also be over twice as wide.", "r²SCAN+rVV10 can choose the wrong magnetic order, or give one to a crystal that really has none.", "r²SCAN puts the magnetic metals Cr, Fe and Co too low in energy beside many of their compounds, so this crystal's energy above the hull may be too high."], "caution": "The crystal's structure or ground state is in some doubt; see the notes after the results.", "structure": {"cell": {"a": 9.114, "b": 3.745, "c": 9.983, "beta": 117.19}, "sites": [["Cs", "2e", 0.013, 0.25, 0.2623], ["Co", "2e", 0.5307, 0.25, 0.6093], ["Ti", "2e", 0.4681, 0.25, 0.1614], ["Se", "2e", 0.3479, 0.25, 0.8663], ["Se", "2e", 0.6593, 0.25, 0.4406], ["Se", "2e", 0.7386, 0.25, 0.8628]], "relaxed_in": "r²SCAN+rVV10", "starting_structure": "a calculated one from the Alexandria database"}, "values": {"band_gap_eV": 0.86, "gap_type": "indirect", "valence_top_at": "Γ", "conduction_bottom_at": "zone-boundary point k = (0, 0, 0.5)", "least_direct_gap_eV": 0.98, "least_direct_gap_at": "Γ"}, "ground_state": {"method": "r²SCAN+rVV10", "program": "dft", "energy_above_hull_meV_per_atom": 9, "band_gap_eV": 0.38, "magnetic_order": "antiferromagnetic"}, "notes_on_the_results": {"notes": ["The remaining notes are on the crystal's structure and ground state.", "Against the structure on which the magnetic orders were first compared, the lowest one's relaxation strains the crystal by up to 1.1% and shifts atoms by up to 0.12 Å."]}, "run_times": {"this_property": ["HSE06 single point with band energies, 2 runs (12 atoms, 36 k-points, bands at 7 k-points, spin-polarised): 74 s to 4.7 min each on 16 vCPUs.", "PBEsol+U single point, 2 runs (12 atoms, 12 k-points, spin-polarised): 7 to 8 s each on 4 vCPUs (AMD EPYC).", "PBEsol+U search for the lowest filling of the orbitals (12 atoms, 12 k-points, spin-polarised, light settings): 40 s on 4 vCPUs (AMD EPYC).", "Together these used 98 vCPU-minutes."]}}